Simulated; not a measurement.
{"formula": "VNiGa", "space_group": "P6_3/mmc", "property": "relaxed structure and formation energy", "method": {"name": "r²SCAN", "program": "dft", "known_error": "On magnetic metals in our tests, it missed measured formation enthalpies by 0.08 eV per atom and volumes by 2% on average. Its competing phases and elements may have used any of our builds. Put on one zero, their energies agreed within 0.13 meV per atom in nine of ten, but about one magnetic run in fifty ended in another state."}, "notes": ["A learned potential took the relaxation's first steps, and DFT finished it. No distortion of lower symmetry was looked for, except any that an order of spins or orbitals brings, so the crystal may be unstable against one.", "The hull is built from a list of measured and predicted phases of these elements, in the same method. Most of those were relaxed by a learned potential and then loosely by DFT, which in a few left the potential's cell as it was.", "In our tests the cohesive energies of 22 transition metals missed by 0.4 eV per atom on average, and a compound carries its elements' errors in proportion.", "The states at the Fermi level are averaged over about 0.1 eV.", "The formation energy is relative to bcc V, ferromagnetic fcc Ni and α-Ga.", "Our list of phases has no other structure of this formula, so none was compared.", "r²SCAN can give a metal moments that are too large, or that the real one lacks, and can choose the wrong order.", "r²SCAN's large moments on V made several metals' volumes over 5% too large in our tests."], "caution": "Some of these results are doubtful; see the notes after them.", "values": {"formation_energy_eV_per_atom": -0.346, "energy_above_hull_meV_per_atom": 0, "cohesive_energy_eV_per_atom": 4.4, "band_gap_eV": 0.0, "states_at_fermi_level_per_eV_per_atom": 0.57, "unenhanced_sommerfeld_coefficient_mJ_per_K2_per_mol_of_atoms": 1.34, "density_g_per_cm3": 7.75, "volume_Å3_per_atom": 12.81, "magnetic_order": "antiferromagnetic", "kind_of_order_is_decided_in_this_method": true, "net_moment_μB_per_formula_unit": 0.0, "dimensions_of_bonding": 3, "is_polar": false, "nearest_neighbours_Å": {"Ni–Ga": 2.39, "V–V": 2.58}, "neighbours": {"V": "2 V at 2.58 Å, 6 Ni at 2.72 Å and 6 Ga at 2.72 Å", "Ni": "5 Ga (3 at 2.39 and 2 at 2.58 Å) and 6 V at 2.72 Å", "Ga": "5 Ni (3 at 2.39 and 2 at 2.58 Å) and 6 V at 2.72 Å"}, "shortest_distances_of_other_pairs_Å": {"Ni–Ni": 3.52, "Ga–Ga": 3.52}, "lowest_mixture_of_other_formulas": [{"formula": "V2NiGa", "space_group": "Immm", "share_of_atoms": 0.667, "formation_energy_eV_per_atom": -0.3, "structure_is_from": "Alexandria"}, {"formula": "NiGa", "space_group": "P6/mmm", "share_of_atoms": 0.333, "formation_energy_eV_per_atom": -0.402, "structure_is_by_analogy": true}], "energy_above_that_mixture_meV_per_atom": -12}, "structure": {"cell": {"a": 4.146, "c": 5.163}, "sites": [["V", "2a", 0, 0, 0], ["Ni", "2c", "1/3", "2/3", 0.25], ["Ga", "2d", "1/3", "2/3", 0.75]], "relaxed_in": "r²SCAN", "before_relaxation": {"source": "a calculated one from the Alexandria database", "space_group": "P6_3/mmc", "cell": {"a": 4.181, "c": 5.107}, "sites": [["V", "2a", 0, 0, 0], ["Ni", "2c", "1/3", "2/3", 0.25], ["Ga", "2d", "1/3", "2/3", 0.75]]}}, "notes_on_the_results": {"notes": ["The NiGa in the mixture lies 41 meV per atom below a measured form, which is in space group Pm-3m (COD 1523760).", "The relaxed crystal is itself among the listed phases, one from Alexandria.", "In its magnetic order, a distortion strains the crystal by up to 0.7% and shifts atoms by up to 0.03 Å, which is averaged out in the structure that is given."]}, "run_times": {"relaxation_and_ground_state": ["The learned potential PET-OMat, first guess at the structure, which DFT may not use (6 atoms): 8 s on 4 vCPUs (AMD EPYC).", "r²SCAN single point, 17 runs: from 5 s (6 atoms, 567 k-points, light settings) to 25 s (6 atoms, 1,440 k-points, spin-polarised) on 4 vCPUs (AMD EPYC), summing to 3.4 min.", "r²SCAN single point, 8 runs (spin-polarised): from 9 s (12 atoms, 350 k-points, light settings) to 58 s (24 atoms, 360 k-points) on 16 vCPUs (AMD EPYC), summing to 3.7 min.", "r²SCAN relaxation, 7 runs (spin-polarised): from 8 s (6 atoms, 648 k-points, 5 steps) to 59 s (24 atoms, 140 k-points, 6 steps) on 16 vCPUs (AMD EPYC), summing to 2.6 min.", "r²SCAN relaxation, 2 runs (6 atoms, 567 k-points, spin-polarised, 5 steps): 15 to 17 s each on 4 vCPUs (AMD EPYC).", "r²SCAN single point with band energies (24 atoms, 360 k-points, bands at 154 k-points, spin-polarised): 95 s on 16 vCPUs (AMD EPYC).", "Together these used 2.4 vCPU-hours."]}}